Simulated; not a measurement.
{"formula": "C18H24Br4I2S8", "space_group": "C2/m", "property": "orbital make-up of the electronic states", "method": {"name": "r²SCAN+rVV10, with Löwdin's projections of the states", "program": "our DFT code", "known_error": "In our tests on 61 crystals, our DFT code and VASP agreed within 0.05 eV on a centre and 1 point on a share nine times in ten, but another choice of orbitals often changes a share by 10 to 60% of itself, and typically moves a centre by 0.1 eV, or by 0.3 for an early metal's d and 0.7 for a metal's p."}, "notes": ["Our DFT code projects the states on free atoms' orbitals, made orthogonal by Löwdin's method, and our own script averages over energy, so counts and shares are approximate.", "A shell's centre is the mean energy of the middle 80% of its filled states, over all its element's atoms, and its marks are the means around their 10% and 90% points. Its count includes its share of the bonds, so a formally empty shell has one too.", "Energies are from the valence-band top, and states are counted down to −12 eV, or −17 for C 2p, S 3p, I 5p and Br 4p. A shell may have gaps between its marks, so its centre is a mean and needn't be a level. Weight in a distant band can pull a mark far out, and the centre too.", "The shares of the highest filled and the lowest empty state are means over any states that are degenerate with them. Those within 0.3 eV can differ, since a flatter band nearby can outweigh that state.", "The rest of the states lies in shells that aren't named, such as most elements' outer s, or in no orbital, as between the atoms.", "These states are calculated without spin–orbit coupling, which would split Br 4p and I 5p."], "caution": "The crystal's structure or ground state is in some doubt; see the notes after the results.", "structure": {"cell": {"a": 13.326, "b": 18.848, "c": 6.181, "beta": 98.16}, "sites": [["C", "4g", 0, 0.0373, 0], ["C", "8j", 0.0417, 0.1686, 0.0811], ["C", "8j", 0.0577, 0.3139, 0.0244], ["C", "8j", 0.112, 0.3226, 0.8245], ["C", "8j", 0.1056, 0.3992, 0.7437], ["H", "8j", 0.0275, 0.4176, 0.7017], ["H", "8j", 0.0799, 0.3582, 0.136], ["H", "8j", 0.0798, 0.2859, 0.6958], ["H", "8j", 0.144, 0.4347, 0.8691], ["H", "8j", 0.1429, 0.4046, 0.5984], ["H", "8j", 0.1915, 0.3078, 0.8686], ["S", "8j", 0.0863, 0.0861, 0.1683], ["S", "8j", 0.1066, 0.2403, 0.2032], ["I", "4i", 0.2103, 0, 0.6771], ["Br", "8j", 0.2011, 0.1434, 0.6662]], "relaxed_in": "r²SCAN+rVV10", "starting_structure": "a measured one from the Crystallography Open Database"}, "values": {"filled_shells": {"C 2p": {"electrons_per_atom": 3.2, "centre_eV": null, "lower_mark_eV": null, "upper_mark_eV": -2.8}, "H 1s": {"electrons_per_atom": 0.7, "centre_eV": -5.26, "lower_mark_eV": -10.5, "upper_mark_eV": -3.0}, "S 3p": {"electrons_per_atom": 3.8, "centre_eV": null, "lower_mark_eV": null, "upper_mark_eV": -1.1}, "I 5p": {"electrons_per_atom": 4.9, "centre_eV": -2.1, "lower_mark_eV": -4.8, "upper_mark_eV": -0.7}, "Br 4p": {"electrons_per_atom": 5.4, "centre_eV": -1.85, "lower_mark_eV": -4.2, "upper_mark_eV": -0.8}}, "shares_within_0.3_eV_of_the_valence_band_top_percent": {"S 3p": 60, "C 2p": 33, "Br 4p": 4, "I 5p": 1, "H 1s": 1, "the rest": 3}, "shares_within_0.3_eV_of_the_conduction_band_bottom_percent": {"S 3p": 60, "C 2p": 34, "Br 4p": 1, "I 5p": 1, "the rest": 3}, "shares_of_the_highest_filled_state_percent": {"S 3p": 59, "C 2p": 32, "Br 4p": 5, "I 5p": 1, "H 1s": 1, "the rest": 2}, "shares_of_the_lowest_empty_state_percent": {"S 3p": 61, "C 2p": 34, "H 1s": 1, "the rest": 4}}, "ground_state": {"method": "r²SCAN+rVV10", "program": "our DFT code", "energy_above_hull_meV_per_atom": 103, "magnetic_order": "none"}, "notes_on_the_results": {"notes": ["Part of C 2p lies far down, among the s bands, which pull its lower mark down to −12.4 eV, and can pull its centre too, which comes out at −5.92 eV, so neither is given as a value.", "Part of S 3p lies far down, among the s bands, which pull its lower mark down to −9.5 eV, and can pull its centre too, which comes out at −4.43 eV, so neither is given as a value.", "The remaining notes are on the crystal's structure and ground state.", "In our tests on crystals of molecules, so narrow a gap in r²SCAN+rVV10 was typically 25 to 40% narrower than HSE06's, which may itself be too narrow."]}, "run_times": {"this_property": ["Our DFT code, r²SCAN+rVV10 single point with density of states (56 atoms, 45 k-points, 225-point k-mesh for the density of states): 1.8 min on 16 vCPUs (Intel Xeon)."]}}